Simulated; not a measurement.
{"formula": "Pt2Ge3", "space_group": "P6_3/mmc", "property": "relaxed structure and formation energy", "method": {"name": "r²SCAN", "program": "our DFT code", "known_error": "On alloys and other crystals with few anions or none in our tests, it missed measured formation enthalpies by 0.05 eV per atom and volumes by 1.5% on average. Its competing phases and elements may have used any of our builds. Put on one zero, their energies agreed within 0.13 meV per atom in nine of ten, but about one magnetic run in fifty ended in another state."}, "notes": ["A learned potential took the relaxation's first steps, and DFT finished it. No distortion of lower symmetry was looked for, except any that an order of spins or orbitals brings, so the crystal may be unstable against one.", "The values with spin–orbit coupling rest on a further run, with no atom moved. All the others leave it out. In our tests on six compounds, our DFT code and VASP differed by 0.01 eV per atom on average in the coupling's effect on the formation energy.", "The hull is built from a list of measured and predicted phases of these elements, in the same method. Most of those were relaxed by a learned potential and then loosely by DFT, which in a few left the potential's cell as it was.", "In our tests the cohesive energies of 22 transition metals missed by 0.4 eV per atom on average, and a compound carries its elements' errors in proportion.", "The states at the Fermi level are averaged over about 0.1 eV.", "A label such as Ge1 counts that element's sites, in the structure's order.", "The formation energy is relative to fcc Pt and diamond Ge."], "caution": "Some of these results are doubtful; see the notes after them.", "values": {"formation_energy_eV_per_atom": -0.355, "energy_above_hull_meV_per_atom": 53, "cohesive_energy_eV_per_atom": 4.95, "band_gap_eV": 0.0, "states_at_fermi_level_per_eV_per_atom": 0.33, "unenhanced_sommerfeld_coefficient_mJ_per_K2_per_mol_of_atoms": 0.78, "density_g_per_cm3": 11.36, "volume_Å3_per_atom": 17.78, "magnetic_order": "none", "formation_energy_with_spin_orbit_eV_per_atom": -0.339, "band_gap_with_spin_orbit_eV": 0.0, "states_at_fermi_level_with_spin_orbit_per_eV_per_atom": 0.32, "dimensions_of_bonding": 3, "is_polar": false, "nearest_neighbours_Å": {"Pt–Ge": 2.51}, "neighbours": {"Pt": "7 Ge (3 at 2.51, 1 at 2.59 and 3 at 2.71 Å) and 1 Pt at 2.74 Å", "Ge1": "6 Pt at 2.71 Å", "Ge2": "4 Pt (3 at 2.51 and 1 at 2.59 Å) and 3 Ge at 2.89 Å"}, "lowest_mixture_of_other_formulas": [{"formula": "PtGe2", "space_group": "Pnnm", "share_of_atoms": 0.6, "formation_energy_eV_per_atom": -0.324, "structure_is_from": "the Materials Project"}, {"formula": "PtGe", "space_group": "Pnma", "share_of_atoms": 0.4, "formation_energy_eV_per_atom": -0.471, "structure_is_from": "the Materials Project"}], "energy_above_that_mixture_meV_per_atom": 28}, "structure": {"cell": {"a": 4.058, "c": 12.465}, "sites": [["Pt", "4f", "1/3", "2/3", 0.1402], ["Ge", "2b", 0, 0, 0.25], ["Ge", "4f", "1/3", "2/3", 0.5678]], "relaxed_in": "r²SCAN", "before_relaxation": {"source": "a calculated one from the Alexandria database", "space_group": "P6_3/mmc", "cell": {"a": 4.104, "c": 12.595}, "sites": [["Pt", "4f", "1/3", "2/3", 0.1404], ["Ge", "2b", 0, 0, 0.25], ["Ge", "4f", "1/3", "2/3", 0.5675]]}}, "notes_on_the_results": {"notes": ["In a separate calculation of its elastic constants at 0 K, a strain lowered the structure's energy, so it came out mechanically unstable. These values are for it undistorted.", "The crystal lies 53 meV per atom above another structure of this formula, one from the Materials Project in space group Pnma. That structure has a formation energy of −0.408 eV per atom and 17.6 Å³ per atom, and is listed with 20 atoms in its primitive cell. On its own mesh of k-points, that structure's gap is zero in r²SCAN. The Materials Project or the COD lists a sample in that space group.", "The relaxed crystal is itself among the listed phases, one built by analogy with a form of Pt₂Si₃.", "No lower state came from starting with parallel spins."]}, "run_times": {"relaxation_and_ground_state": ["The learned potential PET-MAD, first guess at the structure, which DFT may not use (10 atoms): 9 s on 4 vCPUs (Intel Xeon).", "Our DFT code, r²SCAN single point, 5 runs (10 atoms): from 7 s (243 k-points, light settings) to 16 s (72 k-points, spin-polarised) on 4 vCPUs (AMD EPYC), summing to 56 s.", "Our DFT code, r²SCAN relaxation (10 atoms, 243 k-points, 4 steps): 16 s on 4 vCPUs (AMD EPYC).", "Our DFT code, r²SCAN single point with band energies (10 atoms, 400 k-points, bands at 128 k-points): 11 s on 16 vCPUs (AMD EPYC).", "Our DFT code, r²SCAN single point with density of states (10 atoms, 147 k-points, 1,176-point k-mesh for the density of states): 19 s on 4 vCPUs (AMD EPYC).", "Our DFT code, r²SCAN+SOC single point with density of states (10 atoms, 147 k-points, 1,176-point k-mesh for the density of states): 20 s on 16 vCPUs (AMD EPYC).", "Together these used 15 vCPU-minutes."]}}